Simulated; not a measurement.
{"formula": "Mg3Cr4(PO4)6", "space_group": "P-1", "property": "altermagnetism and spin splitting", "method": {"name": "r²SCAN+U (U = 1 eV on Cr)", "program": "dft", "known_error": "Its classing of a given order agreed with a second analysis for all 137 antiferromagnets in our tests, so it is as sure as the calculated order and structure."}, "notes": ["The remaining notes are on the crystal's structure and ground state.", "In our tests on oxides, the gap in r²SCAN with a U missed measured ones by 0.5 eV on average, and was about as often too wide as too narrow.", "r²SCAN+U can choose the wrong magnetic order, or give one to a crystal that really has none."], "values": {"is_altermagnet": false, "largest_spin_moment_within_a_sphere_μB": 2.37}, "structure": {"cell": {"a": 6.281, "b": 7.864, "c": 9.25, "alpha": 105.18, "beta": 108.15, "gamma": 101.58}, "sites": [["Mg", "1a", 0, 0, 0], ["Mg", "2i", 0.2839, 0.8098, 0.2904], ["Cr", "2i", 0.0508, 0.716, 0.5232], ["Cr", "2i", 0.3821, 0.4593, 0.1101], ["P", "2i", 0.0939, 0.5963, 0.8338], ["P", "2i", 0.2252, 0.1471, 0.7668], ["P", "2i", 0.3914, 0.234, 0.3669], ["O", "2i", 0.0119, 0.1876, 0.6577], ["O", "2i", 0.0708, 0.5484, 0.6543], ["O", "2i", 0.1159, 0.7914, 0.9171], ["O", "2i", 0.1205, 0.536, 0.1599], ["O", "2i", 0.2082, 0.9465, 0.7027], ["O", "2i", 0.2231, 0.1994, 0.9408], ["O", "2i", 0.2458, 0.2863, 0.4648], ["O", "2i", 0.2677, 0.0383, 0.2371], ["O", "2i", 0.3154, 0.5426, 0.9186], ["O", "2i", 0.3728, 0.7633, 0.5066], ["O", "2i", 0.4493, 0.3714, 0.2856], ["O", "2i", 0.4568, 0.2657, 0.7694]], "relaxed_in": "r²SCAN+U (U = 1 eV on Cr)", "starting_structure": "a calculated one from the Open Quantum Materials Database"}, "ground_state": {"method": "r²SCAN+U", "program": "dft", "energy_above_hull_meV_per_atom": 0, "magnetic_order": "antiferromagnetic"}, "notes_on_the_results": {"notes": ["In the calculated order, spins are opposed in all of the Cr2–Cr2 pairs at 2.99 Å and in none of the Cr1–Cr1 pairs at 3.21 Å. An element's sites are numbered as they come in the structure. The real crystal's pattern can be another.", "It isn't an altermagnet, since a translation takes one spin's atoms to the other's, which makes the two spins' bands the same at every k-point. None of the orders that were searched is one."]}}